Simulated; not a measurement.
{"series": "Core levels after a step on several surfaces: AlEt₃ monomer binds at X–H and loses Et as C₂H₆", "what_changes": "the surface", "about": "These values are gathered from the members' own records, and the series may have further members that aren't given here. A pair of members is compared in the methods that have both. The methods disagree on it if two put it in opposite orders, each by more than any stated margin, and it's otherwise too close to tell if one is within that margin. Signs are counted likewise. A percentage is null where the mean size is within the margin. Agreement between methods doesn't show that they're right.", "quantities": [{"quantity": "Al 2p3/2 binding energy from the clean face's vacuum level, in eV", "methods_and_checks": ["Plane-wave PAW DFT in VASP 6.6.1, as the difference of total energies with and without a core hole, corrected on a surface for the hole's periodic images. Each functional takes the same structure, which r²SCAN+rVV10 in our DFT code relaxed, mostly from a learned potential's proposal. Each element's binding energies are tied to one measured line, so the functionals' agreement on their size shows little, and it's their changes between members that test them. The runs have a frozen core, and on our test molecules r²SCAN's 2p shifts of Al, Si, P and S were on average 6 to 7% larger than all-electron PySCF's, by up to 0.6 eV, and some metals' were off by as large a share or more. A small shift whose initial- and final-state parts nearly cancel can be off by a larger one. A member with unlike atoms of an element gives the sort that its note names. Unless the quantity names an element, that atom can be of another element from one member to the next, as the one that binds comes first. Outside metals each face has its own zero, its vacuum level, so a change of binding energy between faces includes that of their potentials, and spectra wouldn't show it as it stands. Members can differ in their site and coverage, and their own records have the known errors."], "members": [{"member": "AlN(10-10), with one NH₂ on each top Al and one H on each top N", "note": "2p3/2 of Al in C4H10Al, bonded to 2 C, and to 2 N of the surface; its sort is unchecked against measurements", "r²SCAN": 77.08, "HSE06": 77.02, "PBEsol": 76.92}, {"member": "Si(100)-(2×1), with one H on each dimer atom", "note": "2p3/2 of Al in C4H10Al, bonded to 2 C, and to Si of the surface; its sort is unchecked against measurements", "r²SCAN": 77.86, "HSE06": 77.88, "PBEsol": 77.81}, {"member": "amorphous HfO₂ with 6.7 OH per nm²", "note": "2p3/2 of Al in C4H10Al, bonded to 2 C, and to 2 O of the surface; its sort is unchecked against measurements", "r²SCAN": 77.03, "HSE06": 76.99, "PBEsol": 76.91}, {"member": "amorphous Ta₂O₅ with 4.7 OH per nm²", "note": "2p3/2 of Al in C4H10Al, bonded to 2 C, and to 2 O of the surface; its sort is unchecked against measurements", "r²SCAN": 77.03, "HSE06": 76.99, "PBEsol": 76.93}, {"member": "hydroxylated hexagonal La₂O₃(0001), with 10.0 OH per nm²", "note": "2p3/2 of Al in C4H10Al, bonded to 2 C, and to 2 O of the surface; its own record has a doubt; its sort is unchecked against measurements. Its energy was slow to settle, as La₂O₃'s is without a hole too.", "r²SCAN": 76.26, "HSE06": 76.2, "PBEsol": 76.15}, {"member": "hydroxylated monoclinic HfO₂(-111), with 2.3 terminal OH and 2.3 bridging OH per nm²", "note": "2p3/2 of Al in C4H10Al, bonded to 2 C, and to 2 O of the surface; its own record has a doubt; its sort is unchecked against measurements", "r²SCAN": 77.76, "HSE06": 77.72, "PBEsol": 77.65}, {"member": "hydroxylated monoclinic ZrO₂(001), with 7.5 bridging OH per nm²", "note": "2p3/2 of Al in C4H10Al, bonded to 2 C, and to 2 O of the surface; its sort is unchecked against measurements", "r²SCAN": 77.34, "HSE06": 77.29, "PBEsol": 77.24}, {"member": "hydroxylated α-Al₂O₃(0001), with 15.3 bridging OH per nm²", "note": "2p3/2 of Al in C4H10Al, bonded to 2 C, and to 2 O of the surface; its sort is unchecked against measurements", "r²SCAN": 77.04, "HSE06": 76.97, "PBEsol": 76.94}, {"member": "α-cristobalite SiO₂(101) with 4.9 single silanols per nm²", "note": "2p3/2 of Al in C4H10Al, bonded to 2 C, and to 2 O of the surface; its sort is unchecked against measurements", "r²SCAN": 78.65, "HSE06": 78.62, "PBEsol": 78.53}, {"member": "β-Si₃N₄(0001) with 6.0 NH₂ and 6.0 NH per nm²", "note": "2p3/2 of Al in C4H10Al, bonded to 2 C, and to 3 N of the surface; its sort is unchecked against measurements", "r²SCAN": 76.51, "HSE06": 76.45, "PBEsol": 76.38}], "agreement": {"margin": 0.1, "all methods": {"on_each_member's_sign": {"agree": 10, "disagree": 0}, "on_each_pair's_order": {"agree": 38, "disagree": 0, "too_close_to_tell": 7}}, "HSE06 against r²SCAN": {"on_each_member's_sign": {"agree": 10, "disagree": 0}, "on_each_pair's_order": {"agree": 38, "disagree": 0, "too_close_to_tell": 7}, "mean_difference": -0.043, "mean_absolute_difference_as_percent_of_the_mean_size": 0.1, "mean_absolute_difference_in_changes_between_members_as_percent_of_their_mean_size": 3.3}, "PBEsol against r²SCAN": {"on_each_member's_sign": {"agree": 10, "disagree": 0}, "on_each_pair's_order": {"agree": 38, "disagree": 0, "too_close_to_tell": 7}, "mean_difference": -0.11, "mean_absolute_difference_as_percent_of_the_mean_size": 0.1, "mean_absolute_difference_in_changes_between_members_as_percent_of_their_mean_size": 3.8}}}, {"quantity": "C 1s binding energy from the clean face's vacuum level, in eV", "methods_and_checks": ["Plane-wave PAW DFT in VASP 6.6.1, as the difference of total energies with and without a core hole, corrected on a surface for the hole's periodic images. Each functional takes the same structure, which r²SCAN+rVV10 in our DFT code relaxed, mostly from a learned potential's proposal. Each element's binding energies are tied to one measured line, so the functionals' agreement on their size shows little, and it's their changes between members that test them. The runs have a frozen core, and on our test molecules r²SCAN's 2p shifts of Al, Si, P and S were on average 6 to 7% larger than all-electron PySCF's, by up to 0.6 eV, and some metals' were off by as large a share or more. A small shift whose initial- and final-state parts nearly cancel can be off by a larger one. A member with unlike atoms of an element gives the sort that its note names. Unless the quantity names an element, that atom can be of another element from one member to the next, as the one that binds comes first. Outside metals each face has its own zero, its vacuum level, so a change of binding energy between faces includes that of their potentials, and spectra wouldn't show it as it stands. Members can differ in their site and coverage, and their own records have the known errors."], "members": [{"member": "AlN(10-10), with one NH₂ on each top Al and one H on each top N", "note": "1s of C in C4H10Al, bonded to 2 H, C and Al; its sort is unchecked against measurements", "r²SCAN": 287.74, "HSE06": 287.79, "PBEsol": 287.82}, {"member": "Si(100)-(2×1), with one H on each dimer atom", "note": "1s of C in C4H10Al, bonded to 2 H, C and Al; its sort is unchecked against measurements", "r²SCAN": 288.32, "HSE06": 288.36, "PBEsol": 288.41}, {"member": "amorphous HfO₂ with 6.7 OH per nm²", "note": "1s of C in C4H10Al, bonded to 2 H, C and Al; its sort is unchecked against measurements", "r²SCAN": 287.54, "HSE06": 287.61, "PBEsol": 287.64}, {"member": "amorphous Ta₂O₅ with 4.7 OH per nm²", "note": "1s of C in C4H10Al, bonded to 2 H, C and Al; its sort is unchecked against measurements", "r²SCAN": 287.46, "HSE06": 287.52, "PBEsol": 287.58}, {"member": "hydroxylated hexagonal La₂O₃(0001), with 10.0 OH per nm²", "note": "1s of C in C4H10Al, bonded to 2 H, C and Al; its own record has a doubt; its sort is unchecked against measurements. Its energy was slow to settle, as La₂O₃'s is without a hole too.", "r²SCAN": 287.4, "HSE06": 287.46, "PBEsol": 287.5}, {"member": "hydroxylated monoclinic HfO₂(-111), with 2.3 terminal OH and 2.3 bridging OH per nm²", "note": "1s of C in C4H10Al, bonded to 2 H, C and Al; the mean of 1 at 288.29 and 1 at 288.58 in r²SCAN; its own record has a doubt; its sort is unchecked against measurements", "r²SCAN": 288.44, "HSE06": 288.49, "PBEsol": 288.53}, {"member": "hydroxylated monoclinic ZrO₂(001), with 7.5 bridging OH per nm²", "note": "1s of C in C4H10Al, bonded to 2 H, C and Al; its sort is unchecked against measurements", "r²SCAN": 288.0, "HSE06": 288.05, "PBEsol": 288.1}, {"member": "hydroxylated α-Al₂O₃(0001), with 15.3 bridging OH per nm²", "note": "1s of C in C4H10Al, bonded to 2 H, C and Al; its sort is unchecked against measurements", "r²SCAN": 287.6, "HSE06": 287.64, "PBEsol": 287.74}, {"member": "α-cristobalite SiO₂(101) with 4.9 single silanols per nm²", "note": "1s of C in C4H10Al, bonded to 2 H, C and Al; the mean of 1 at 288.60 and 1 at 288.95 in r²SCAN; its sort is unchecked against measurements", "r²SCAN": 288.78, "HSE06": 288.83, "PBEsol": 288.9}, {"member": "β-Si₃N₄(0001) with 6.0 NH₂ and 6.0 NH per nm²", "note": "1s of C in C4H10Al, bonded to 2 H, C and Al; its sort is unchecked against measurements", "r²SCAN": 286.82, "HSE06": 286.85, "PBEsol": 286.95}], "agreement": {"margin": 0.1, "all methods": {"on_each_member's_sign": {"agree": 10, "disagree": 0}, "on_each_pair's_order": {"agree": 41, "disagree": 0, "too_close_to_tell": 4}}, "HSE06 against r²SCAN": {"on_each_member's_sign": {"agree": 10, "disagree": 0}, "on_each_pair's_order": {"agree": 42, "disagree": 0, "too_close_to_tell": 3}, "mean_difference": 0.05, "mean_absolute_difference_as_percent_of_the_mean_size": 0.0, "mean_absolute_difference_in_changes_between_members_as_percent_of_their_mean_size": 2.0}, "PBEsol against r²SCAN": {"on_each_member's_sign": {"agree": 10, "disagree": 0}, "on_each_pair's_order": {"agree": 41, "disagree": 0, "too_close_to_tell": 4}, "mean_difference": 0.107, "mean_absolute_difference_as_percent_of_the_mean_size": 0.0, "mean_absolute_difference_in_changes_between_members_as_percent_of_their_mean_size": 3.4}}}, {"quantity": "shift from the substrate's own line, of a surface atom that the species has changed, in eV", "methods_and_checks": ["Plane-wave PAW DFT in VASP 6.6.1, as the difference of total energies with and without a core hole, corrected on a surface for the hole's periodic images. Each functional takes the same structure, which r²SCAN+rVV10 in our DFT code relaxed, mostly from a learned potential's proposal. Each element's binding energies are tied to one measured line, so the functionals' agreement on their size shows little, and it's their changes between members that test them. The runs have a frozen core, and on our test molecules r²SCAN's 2p shifts of Al, Si, P and S were on average 6 to 7% larger than all-electron PySCF's, by up to 0.6 eV, and some metals' were off by as large a share or more. A small shift whose initial- and final-state parts nearly cancel can be off by a larger one. A member with unlike atoms of an element gives the sort that its note names. Unless the quantity names an element, that atom can be of another element from one member to the next, as the one that binds comes first. Outside metals each face has its own zero, its vacuum level, so a change of binding energy between faces includes that of their potentials, and spectra wouldn't show it as it stands. Members can differ in their site and coverage, and their own records have the known errors."], "members": [{"member": "AlN(10-10), with one NH₂ on each top Al and one H on each top N", "note": "1s of surface N bonded to 2 H and Al, and to Al of the species; its sort is unchecked against measurements", "r²SCAN": 1.73, "HSE06": 1.69, "PBEsol": 1.57}, {"member": "Si(100)-(2×1), with one H on each dimer atom", "note": "2p3/2 of surface Si bonded to 3 Si, and to Al of the species; its sort is unchecked against measurements", "r²SCAN": -0.2, "HSE06": -0.18, "PBEsol": -0.18}, {"member": "amorphous HfO₂ with 6.7 OH per nm²", "note": "1s of surface O bonded to 2 Hf, and to Al of the species; its sort is unchecked against measurements", "r²SCAN": 0.43, "HSE06": 0.41, "PBEsol": 0.34}, {"member": "amorphous Ta₂O₅ with 4.7 OH per nm²", "note": "1s of surface O bonded to Ta, and to Al of the species; its sort is unchecked against measurements", "r²SCAN": -0.6, "HSE06": -0.7, "PBEsol": -0.62}, {"member": "hydroxylated hexagonal La₂O₃(0001), with 10.0 OH per nm²", "note": "1s of surface O bonded to 3 La, and to Al of the species; its own record has a doubt; its sort is unchecked against measurements. Its energy was slow to settle, as La₂O₃'s is without a hole too.", "r²SCAN": 0.66, "HSE06": 0.69, "PBEsol": 0.56}, {"member": "hydroxylated monoclinic HfO₂(-111), with 2.3 terminal OH and 2.3 bridging OH per nm²", "note": "1s of surface O bonded to 2 Hf, and to Al of the species; its own record has a doubt; its sort is unchecked against measurements", "r²SCAN": -0.05, "HSE06": -0.06, "PBEsol": -0.09}, {"member": "hydroxylated monoclinic ZrO₂(001), with 7.5 bridging OH per nm²", "note": "1s of surface O bonded to 2 Zr, and to Al of the species; the mean of 1 at -0.30 and 1 at 0.21 in r²SCAN; its sort is unchecked against measurements", "r²SCAN": -0.05, "HSE06": -0.07, "PBEsol": -0.04}, {"member": "hydroxylated α-Al₂O₃(0001), with 15.3 bridging OH per nm²", "note": "1s of surface O bonded to 2 Al, and to Al of the species; its sort is unchecked against measurements", "r²SCAN": -0.19, "HSE06": -0.19, "PBEsol": -0.2}, {"member": "α-cristobalite SiO₂(101) with 4.9 single silanols per nm²", "note": "1s of surface O bonded to Si, and to Al of the species; its sort is unchecked against measurements", "r²SCAN": -1.47, "HSE06": -1.51, "PBEsol": -1.43}, {"member": "β-Si₃N₄(0001) with 6.0 NH₂ and 6.0 NH per nm²", "note": "1s of surface N bonded to 2 Si, and to Al of the species; its sort is unchecked against measurements", "r²SCAN": -0.6, "HSE06": -0.59, "PBEsol": -0.57}], "agreement": {"margin": 0.1, "all methods": {"on_each_member's_sign": {"agree": 8, "disagree": 0, "too_close_to_tell": 2}, "on_each_pair's_order": {"agree": 41, "disagree": 0, "too_close_to_tell": 4}}, "HSE06 against r²SCAN": {"on_each_member's_sign": {"agree": 8, "disagree": 0, "too_close_to_tell": 2}, "on_each_pair's_order": {"agree": 42, "disagree": 0, "too_close_to_tell": 3}, "mean_difference": -0.017, "mean_absolute_difference_as_percent_of_the_mean_size": 4.8, "mean_absolute_difference_in_changes_between_members_as_percent_of_their_mean_size": 4.4}, "PBEsol against r²SCAN": {"on_each_member's_sign": {"agree": 8, "disagree": 0, "too_close_to_tell": 2}, "on_each_pair's_order": {"agree": 41, "disagree": 0, "too_close_to_tell": 4}, "mean_difference": -0.032, "mean_absolute_difference_as_percent_of_the_mean_size": 8.7, "mean_absolute_difference_in_changes_between_members_as_percent_of_their_mean_size": 7.9}}}]}